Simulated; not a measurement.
{"formula": "Sr2Pt3Zn4Sn", "space_group": "P-4m2", "property": "relaxed structure and formation energy", "method": {"name": "r²SCAN", "program": "our DFT code", "known_error": "On alloys and other crystals with few anions or none in our tests, it missed measured formation enthalpies by 0.05 eV per atom and volumes by 1.5% on average. Its competing phases and elements may have used any of our builds. Put on one zero, their energies agreed within 0.13 meV per atom in nine of ten, but about one magnetic run in fifty ended in another state."}, "notes": ["A learned potential took the relaxation's first steps, and DFT finished it. No distortion of lower symmetry was looked for, except any that an order of spins or orbitals brings, so the crystal may be unstable against one.", "The values with spin–orbit coupling rest on a further run, with no atom moved. All the others leave it out. In our tests on six compounds, our DFT code and VASP differed by 0.01 eV per atom on average in the coupling's effect on the formation energy.", "The hull is built from a list of measured and predicted phases of these elements, in the same method. Most of those were relaxed by a learned potential and then loosely by DFT, which in a few left the potential's cell as it was.", "In our tests the cohesive energies of 22 transition metals missed by 0.4 eV per atom on average, and a compound carries its elements' errors in proportion.", "The states at the Fermi level are averaged over about 0.1 eV.", "A label such as Pt1 counts that element's sites, in the structure's order.", "The formation energy is relative to fcc Sr (ferromagnetic in r²SCAN, unlike the real metal; the moments lower that metal by about 8 meV per Sr atom), fcc Pt, hcp Zn and grey Sn.", "Our list of phases has no other structure of this formula, so none was compared.", "r²SCAN puts grey tin, the reference for Sn, about 0.1 eV per atom too far below white tin, the metal (against the real difference in Mehl et al., arXiv:2010.07168). So a metal's formation energy can be about 0.1 eV too high for each Sn atom, as our fit to measured intermetallics also finds, with a wide scatter. That changes its energy above the hull only where elemental Sn is a competing phase."], "structure": {"cell": {"a": 4.252, "c": 11.214}, "sites": [["Sr", "2g", 0, 0.5, 0.2602], ["Pt", "1a", 0, 0, 0], ["Pt", "2g", 0, 0.5, 0.6279], ["Zn", "1c", 0.5, 0.5, 0.5], ["Zn", "1d", 0, 0, 0.5], ["Zn", "2g", 0, 0.5, 0.8532], ["Sn", "1b", 0.5, 0.5, 0]], "relaxed_in": "r²SCAN", "before_relaxation": {"source": "a calculated one from the Alexandria database", "space_group": "P-4m2", "cell": {"a": 4.287, "c": 11.366}, "sites": [["Sr", "2g", 0, 0.5, 0.2596], ["Pt", "1a", 0, 0, 0], ["Pt", "2g", 0, 0.5, 0.6296], ["Zn", "1c", 0.5, 0.5, 0.5], ["Zn", "1d", 0, 0, 0.5], ["Zn", "2g", 0, 0.5, 0.8533], ["Sn", "1b", 0.5, 0.5, 0]]}}, "values": {"formation_energy_eV_per_atom": -0.665, "energy_above_hull_meV_per_atom": 59, "cohesive_energy_eV_per_atom": 3.64, "band_gap_eV": 0.0, "states_at_fermi_level_per_eV_per_atom": 0.3, "unenhanced_sommerfeld_coefficient_mJ_per_K2_per_mol_of_atoms": 0.71, "density_g_per_cm3": 9.34, "volume_Å3_per_atom": 20.27, "magnetic_order": "none", "formation_energy_with_spin_orbit_eV_per_atom": -0.637, "band_gap_with_spin_orbit_eV": 0.0, "states_at_fermi_level_with_spin_orbit_per_eV_per_atom": 0.31, "dimensions_of_bonding": 3, "is_polar": false, "nearest_neighbours_Å": {"Pt–Zn": 2.53, "Zn–Sn": 2.69, "Sr–Pt": 3.26}, "neighbours": {"Sr": "6 Pt (4 at 3.26 and 2 at 3.61 Å), 8 Zn (4 at 3.26 and 4 at 3.43 Å) and 2 Sn at 3.61 Å", "Pt1": "4 Zn at 2.69 Å, 4 Sn at 3.01 Å and 4 Sr at 3.61 Å [distorted cuboctahedron]", "Pt2": "5 Zn (1 at 2.53 and 4 at 2.56 Å) and 4 Sr at 3.26 Å", "Zn1 and Zn2": "4 Pt at 2.56 Å, 4 Zn at 3.01 Å and 4 Sr at 3.43 Å [distorted cuboctahedron]", "Zn3": "3 Pt (1 at 2.53 and 2 at 2.69 Å), 2 Sn at 2.69 Å and 4 Sr at 3.26 Å", "Sn": "4 Zn at 2.69 Å, 4 Pt at 3.01 Å and 4 Sr at 3.61 Å [distorted cuboctahedron]"}, "lowest_mixture_of_other_formulas": [{"formula": "SrPt2Zn4", "space_group": "P4_2/mnm", "share_of_atoms": 0.7, "formation_energy_eV_per_atom": -0.633, "structure_is_by_analogy": true}, {"formula": "SrPtSn", "space_group": "Pnma", "share_of_atoms": 0.3, "formation_energy_eV_per_atom": -0.934, "structure_is_from": "the Materials Project"}], "energy_above_that_mixture_meV_per_atom": 59}, "notes_on_the_results": {"notes": ["No lower state came from starting with parallel spins."]}, "run_times": {"relaxation_and_ground_state": ["The learned potential PET-MAD, first guess at the structure, which DFT may not use (10 atoms): 11 s on 4 vCPUs (AMD EPYC).", "Our DFT code, r²SCAN single point, 5 runs (10 atoms): from 15 s (50 k-points, spin-polarised) to 29 s (432 k-points) on 4 vCPUs (AMD EPYC), summing to 1.8 min.", "Our DFT code, r²SCAN relaxation (10 atoms, 196 k-points, 5 steps): 14 s on 16 vCPUs (AMD EPYC).", "Our DFT code, r²SCAN single point with band energies (10 atoms, 256 k-points, bands at 121 k-points): 15 s on 16 vCPUs (AMD EPYC).", "Our DFT code, r²SCAN single point with density of states (10 atoms, 147 k-points, 1,176-point k-mesh for the density of states): 17 s on 16 vCPUs (AMD EPYC).", "Our DFT code, r²SCAN+SOC single point with density of states (10 atoms, 147 k-points, 1,176-point k-mesh for the density of states): 36 s on 16 vCPUs (AMD EPYC).", "Together these used 30 vCPU-minutes."]}}